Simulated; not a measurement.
{"material": "ZrO2 with uncompensated vacancies on 3.12% of the O sites, as a (111) film at -2% biaxial strain", "series": ["ZrO2 with n uncompensated anion vacancies, in a cell of 32 formula units, as a (111) film at -2% strain: the number n changes", "Fluorite oxides with 2 uncompensated anion vacancies, in a cell of 32 formula units, as a (111) film at -2% strain: the host changes", "ZrO2 with 2 uncompensated anion vacancies, in a cell of 32 formula units, as a (111) film: the strain changes"], "method": "Plane-wave PAW DFT in our DFT code, with static nuclei, in a neutral periodic cell of 32 formula units, Zr32O62. Structures were searched with the learned potential PET-MAD, which also proposed the steps, and relaxed on r²SCAN+rVV10's forces at the k-point (¼, ¼, ¼). Values in r²SCAN, PBEsol and LDA are each relaxed again in that functional, on its own lattice, and HSE06's are single points on the r²SCAN+rVV10 structures. Energies, gaps and charges are taken on four k-points that include Γ, after a search for lower electronic states, which also tries spin in the main method, and in the others if the gap is narrow. A gap is between the last filled and the first empty level there, a defect's included. The smooth cutoff is centred at 570 eV, or 510 eV in HSE06. The film is a bulk cell with no surfaces, whose plane is held at this strain from the same composition's stress-free polar phase (positive is tensile). It can stretch and shear out of that plane. The polar phase's long axis is a, its polar and spacer layers alternate along b, and its polar axis is c. Space groups are those of the pure oxides. Each phase was tested for a plateau by relaxing its atoms further, towards 0.001 eV/Å, and then its cell if they moved, and any fall of over 0.5 meV per formula unit was kept. Coordinations are Hoppe's effective ones, with their weighted bond lengths. Uncompensated vacancies were put in one at a time, and r²SCAN+rVV10 tried each on every distinct site of each stress-free phase. The search for the tetragonal phase leans against forms in which Hf and Zr lose their eighth bond, and of two searches for a sevenfold phase, one that keeps it whole is preferred to one that half collapses. Each rival phase is clamped to the same plane, in the lowest of the orientations that fit it best. The polar phase has the film's named orientation, and is listed again in its own lowest one, which is the fair match for its rivals. Lattices are in the first one's axes. The orientations that are tried follow the pure phase's shape and symmetry, so with dopants or vacancies an untried one can lie lower. The other methods keep the main one's orientations, which needn't be their lowest, as the functionals differ in how far they favour a denser one. A phase that wasn't found may last in an orientation that fits less well. Two cells' levels are lined up by the mean electrostatic potential at their O atoms. There is no vibrational, surface or interface energy.", "known_errors": ["The checks against measurements give mean differences, for r²SCAN+rVV10 unless another method is named. Our marks were set beforehand. A value's is in brackets, and changes between compositions or stresses have to be within 50% of their size, with 80% going the right way.", "The polar phase's lattice constants, against measured ones of HfO2 with Ce, Y or Zr and of ZrO2: 0.6% off on 16 values (mark 1%). This met our marks.", "The HSE06 gap, against a film of Hf0.5Zr0.5O2: 6% too high on 1 value (mark 10%). This met our marks.", "The tetragonal phase's energy over the monoclinic's at 0 K, against the heats of that change in hot HfO2 and ZrO2: 28% too high on 2 values (mark 30%); the change is 98% off. This missed our marks.", "Whether the dopants with which one lab found a high remanent polarisation (Y, La, Sr, Ba, Nd, Sm and Er) favour polar over monoclinic HfO2, at 6.25%, more than those with a low one (Al, Ga, In, Mg, Co and Ni): 42 of 42 pairs go the right way. This met our marks. The order within either group wasn't tested.", "Which way HfO2's phases move with more Y, Sr, Ba, Mg or Ce, against experiment: 5 of 6 go the right way. This met our marks. The wrong one is Mg's.", "Other dopants weren't checked, nor the effects of vacancies or strain.", "VASP's r²SCAN+rVV10 differs by 6% on 23 energies (of 36 meV per formula unit on average).", "In undoped crystals, on 33 energies (of 47 meV per formula unit on average), the differences from the RPA are 6% for r²SCAN+rVV10, 33% for r²SCAN, 13% for PBEsol, 35% for LDA and 50% for HSE06.", "A doped cell's stress-free phases are searched twice, the second time harder. So a lower form may remain.", "Another quasi-random arrangement of the dopants changed 84 energies between phases by 24% on average, and 28 meV per formula unit at most."], "doubts": ["Some of these results are doubtful; see the notes after them."], "phases": {"polar orthorhombic (Pca2₁)": {"search": "PET-MAD relaxed 1 start, of which 1 kept this phase, and r²SCAN+rVV10 refined 2.", "lowest_sites_found": [{"what": "anion vacancy", "bonded_sites": ["Zr", "Zr", "Zr", "Zr"], "nearest_vacancy_A": 3.5}, {"what": "anion vacancy", "bonded_sites": ["Zr", "Zr", "Zr", "Zr"], "nearest_vacancy_A": 3.5}]}, "monoclinic (P2₁/c)": {"search": "PET-MAD relaxed 2 starts, of which 1 kept this phase, and r²SCAN+rVV10 refined 2.", "not_found": "In r²SCAN+rVV10 it relaxed to a structure nearer to the tetragonal phase. It ended 0.27 Å rms from the pure tetragonal phase, with 0 atoms over 0.7 Å from its sites, and 49% of the way to the monoclinic phase. That end lies at +6.8 meV per formula unit from the polar phase."}, "antipolar orthorhombic (Pbca)": {"search": "PET-MAD relaxed 3 starts, of which 3 kept this phase, and r²SCAN+rVV10 refined 4.", "lowest_sites_found": [{"what": "anion vacancy", "bonded_sites": ["Zr", "Zr", "Zr", "Zr"], "nearest_vacancy_A": 5.6}, {"what": "anion vacancy", "bonded_sites": ["Zr", "Zr", "Zr", "Zr"], "nearest_vacancy_A": 5.6}]}, "tetragonal (P4₂/nmc)": {"search": "PET-MAD relaxed 3 starts, of which 3 kept this phase, and r²SCAN+rVV10 refined 4.", "lowest_sites_found": [{"what": "anion vacancy", "bonded_sites": ["Zr", "Zr", "Zr", "Zr"], "nearest_vacancy_A": 4.4}, {"what": "anion vacancy", "bonded_sites": ["Zr", "Zr", "Zr", "Zr"], "nearest_vacancy_A": 4.4}]}, "best-oriented polar": {"search": "PET-MAD relaxed 4 starts, of which 2 kept this phase, and r²SCAN+rVV10 refined 3."}, "non-polar orthorhombic (Pbcn)": {"not_found": "It wasn't found without stress, so it wasn't tried as a film."}}, "notes_on_the_results": {"doubts": ["In r²SCAN, the tetragonal phase distorted past our own limits for counting it as that phase. It ended 0.30 Å rms from the pure tetragonal phase, with 0 atoms over 0.7 Å from its sites, and 38% of the way to the monoclinic phase."]}, "run_times": ["one phase's search with PET-MAD, and its r²SCAN+rVV10 relaxations in our DFT code, 5 runs (96 atoms): 53 to 155 s each on 4 vCPUs (AMD EPYC).", "r²SCAN+rVV10 single points in our DFT code with a vacancy on each distinct site, and relaxations with steps from PET-MAD, 8 runs (94 to 95 atoms): 290 to 2,438 s each on 4 vCPUs (AMD EPYC).", "tighter r²SCAN+rVV10 relaxations of the phases in our DFT code, 5 runs (94 atoms): 45 to 76 s each on 8 vCPUs (AMD EPYC, Intel Xeon).", "one phase's r²SCAN+rVV10 relaxations in our DFT code as a clamped film, with starts and steps from PET-MAD, 5 runs (94 atoms): 525 to 678 s each on 8 vCPUs (AMD EPYC, Intel Xeon).", "r²SCAN+rVV10 single points in our DFT code, with a search for lower electronic states and Bader charges (94 atoms): 3,222 s on 8 vCPUs (AMD EPYC).", "the phases, bands and saddle relaxed again in r²SCAN, in our DFT code, with steps from PET-MAD (94 atoms): 10,118 s on 8 vCPUs (Intel Xeon).", "tighter r²SCAN relaxations of the phases in our DFT code (94 atoms): 240 s on 8 vCPUs (Intel Xeon).", "r²SCAN single points in our DFT code, with a search for lower electronic states (94 atoms): 859 s on 8 vCPUs (Intel Xeon).", "the phases, bands and saddle relaxed again in PBEsol, in our DFT code, with steps from PET-MAD (94 atoms): 4,167 s on 8 vCPUs (AMD EPYC).", "tighter PBEsol relaxations of the phases in our DFT code (94 atoms): 323 s on 8 vCPUs (Intel Xeon).", "PBEsol single points in our DFT code, with a search for lower electronic states (94 atoms): 732 s on 8 vCPUs (Intel Xeon).", "the phases, bands and saddle relaxed again in LDA, in our DFT code, with steps from PET-MAD (94 atoms): 4,220 s on 8 vCPUs (AMD EPYC).", "tighter LDA relaxations of the phases in our DFT code (94 atoms): 180 s on 8 vCPUs (Intel Xeon).", "LDA single points in our DFT code, with a search for lower electronic states (94 atoms): 129 s on 8 vCPUs (AMD EPYC).", "HSE06 single points in our DFT code, with a search for lower electronic states (94 atoms): 122 s on one H100."]}